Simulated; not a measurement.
{"formula": "C12H20N6O2", "space_group": "P-1", "property": "relaxed structure and formation energy", "method": {"name": "r²SCAN+rVV10", "program": "dft", "known_error": "On molecular and organic crystals with hydrogen in our tests, none with a Hubbard U, it put 14 formation energies 0.1 eV per atom below their measured enthalpies, and made volumes 5% too small, on average. Its competing phases and elements may have used any of our builds. Put on one zero, their energies agreed within 0.13 meV per atom in nine of ten, but about one magnetic run in fifty ended in another state."}, "notes": ["The hull is built from a list of measured and predicted phases of these elements, in the same method. Most of those were relaxed by a learned potential and then loosely by DFT, which in a few left the potential's cell as it was.", "The formation energy leaves out zero-point energy, which matters with so much hydrogen, and in our tests those of compounds rich in N–H bonds lay 0.06 to 0.19 eV per atom below their measured enthalpies.", "The cohesive energy is relative to free atoms, and not to free molecules.", "An organic compound can lie far above the hull and still keep, since its bonds change only over high barriers.", "The groups are judged by their atoms' distances, and leave out bonds to metals.", "A label such as C1 counts that element's sites, in the structure's order.", "The formation energy is relative to graphite, H₂ molecules, O₂ molecules and N₂ molecules.", "Our list of phases has no other structure of this formula, so none was compared.", "In a crystal of molecules, the gap in r²SCAN+rVV10 was typically 35 to 45% narrower than by G₀W₀ in our tests."], "values": {"formation_energy_eV_per_atom": -0.222, "energy_above_hull_meV_per_atom": 142, "cohesive_energy_eV_per_atom": 4.56, "band_gap_eV": 4.58, "gap_is_direct": false, "least_direct_gap_eV": 4.64, "density_g_per_cm3": 1.44, "volume_Å3_per_atom": 8.09, "magnetic_order": "none", "covalent_groups_of_non_metals_per_formula_unit": {"C12H20N6O2": 1}, "dimensions_of_bonding": 0, "is_polar": false, "nearest_neighbours_Å": {"H–N": 1.03, "C–H": 1.09, "C–O": 1.24, "C–N": 1.31}, "neighbours": {"C1": "2 N at 1.31 and 1.37 Å and 1 C at 1.48 Å", "C2": "2 H at 1.09 Å (109° apart), 1 N at 1.46 Å and 1 C at 1.52 Å (N–C–C 112°)", "C3 and C6": "2 H at 1.09 to 1.10 Å (106 to 107° apart) and 2 C at 1.52 Å (C–C–C 112 to 114°)", "C4": "3 H at 1.09 Å and 1 C at 1.48 Å", "C5": "1 O at 1.24 Å and 2 N at 1.35 and 1.38 Å", "H1, H2, H3, H4, H5, H7, H8, H9 and H10": "1 C at 1.09 to 1.10 Å", "H6": "1 N at 1.03 Å, facing 1 O at 1.74 Å (N–H···O 167°)", "O": "1 C at 1.24 Å", "N1": "1 C at 1.31 Å and 1 N at 1.38 Å (C–N–N 104°)", "N2": "3 C (1 at 1.37, 1 at 1.38 and 1 at 1.46 Å)", "N3": "1 H at 1.03 Å, 1 C at 1.35 Å and 1 N at 1.38 Å (C–N–N 113°)"}, "lowest_mixture_of_other_formulas": [{"formula": "NH3", "space_group": "P2_13", "share_of_atoms": 0.4, "formation_energy_eV_per_atom": -0.365, "structure_is_from": "the Materials Project"}, {"formula": "C", "share_of_atoms": 0.287}, {"formula": "NH3·H2O", "space_group": "Pbca", "share_of_atoms": 0.175, "formation_energy_eV_per_atom": -0.675}, {"formula": "NH4CH2O2N", "space_group": "Ibam", "share_of_atoms": 0.138, "formation_energy_eV_per_atom": -0.731, "structure_is_from": "the Materials Project"}], "energy_above_that_mixture_meV_per_atom": 142}, "measured": ["Measured at 101 K: a = 6.364 Å, b = 7.303 Å, c = 7.777 Å, α = 93.30°, β = 109.58° and γ = 94.71° (Acta Crystallographica E, 2010; COD 2227893). The relaxed volume is 4.3% smaller. In the measured cell, the relaxed fractional coordinates put every atom but H within 0.07 Å of its measured place, and every H within 0.20 Å. A measured place of H is often rough, above all where it was found with X-rays, which hardly see H and put it too near the atom that it is bonded to.", "Measured: volume 8.45 Å³/atom (101 K, diffraction)."], "structure": {"cell": {"a": 6.296, "b": 7.164, "c": 7.663, "alpha": 93.66, "beta": 109.47, "gamma": 94.28}, "sites": [["C", "2i", 0.0316, 0.255, 0.4711], ["C", "2i", 0.1543, 0.8137, 0.8801], ["C", "2i", 0.2319, 0.6317, 0.9615], ["C", "2i", 0.2499, 0.3463, 0.4712], ["C", "2i", 0.3151, 0.895, 0.6342], ["C", "2i", 0.4703, 0.5967, 0.9692], ["H", "2i", -0.0135, 0.8359, 0.8854], ["H", "2i", 0.113, 0.5127, 0.8807], ["H", "2i", 0.2294, 0.4829, 0.4151], ["H", "2i", 0.2225, 0.638, 0.102], ["H", "2i", 0.2727, 0.9338, 0.9571], ["H", "2i", 0.3179, 0.913, 0.3605], ["H", "2i", 0.32, 0.2591, 0.3859], ["H", "2i", 0.3681, 0.3652, 0.6135], ["H", "2i", 0.4066, 0.2934, 0.9373], ["H", "2i", 0.4857, 0.6079, 0.8317], ["O", "2i", 0.5005, 0.0234, 0.2626], ["N", "2i", 0.0183, 0.774, 0.3798], ["N", "2i", 0.1434, 0.8143, 0.6874], ["N", "2i", 0.2348, 0.8636, 0.4464]], "relaxed_in": "r²SCAN+rVV10", "before_relaxation": {"source": "a measured one from the Crystallography Open Database", "space_group": "P-1", "cell": {"a": 6.364, "b": 7.303, "c": 7.777, "alpha": 93.3, "beta": 109.58, "gamma": 94.71}, "sites": [["C", "2i", 0.0248, 0.2534, 0.4659], ["C", "2i", 0.1646, 0.8122, 0.8814], ["C", "2i", 0.2358, 0.6319, 0.9594], ["C", "2i", 0.2408, 0.3456, 0.4639], ["C", "2i", 0.3185, 0.8949, 0.6345], ["C", "2i", 0.472, 0.5951, 0.9689], ["H", "2i", 0.019, 0.837, 0.891], ["H", "2i", 0.124, 0.524, 0.886], ["H", "2i", 0.22, 0.461, 0.414], ["H", "2i", 0.228, 0.639, 0.085], ["H", "2i", 0.268, 0.913, 0.949], ["H", "2i", 0.304, 0.911, 0.375], ["H", "2i", 0.31, 0.273, 0.387], ["H", "2i", 0.348, 0.368, 0.593], ["H", "2i", 0.414, 0.309, 0.946], ["H", "2i", 0.488, 0.603, 0.845], ["O", "2i", 0.4974, 0.0254, 0.2651], ["N", "2i", 0.0198, 0.7756, 0.3856], ["N", "2i", 0.1507, 0.8144, 0.6896], ["N", "2i", 0.2366, 0.8654, 0.4504]]}}, "notes_on_the_results": {"notes": ["DFT reaches this structure both by itself and after a learned potential has taken the relaxation's first steps. No distortion of lower symmetry was looked for, except any that an order of spins or orbitals brings, so the crystal may be unstable against one.", "The strongest bonds, judged by their lengths, form separate C₁₂H₂₀O₂N₆ groups, and the shortest contact between those is H–O at 1.74 Å. Between atoms other than H it is O–N at 2.75 Å.", "No moments survive from a start with parallel spins.", "The band gap is indirect, from the zone-boundary point k = (0.5, −0.5, 0) to the zone-boundary point k = (0.5, 0, 0). The least direct gap lies at the zone-boundary point k = (0.5, 0, 0). Here k is in the reciprocal axes of the conventional cell."]}, "run_times": {"relaxation_and_ground_state": ["The learned potential PET-MAD, first guess at the structure, which DFT may not use (40 atoms): 29 s on 4 vCPUs (AMD EPYC).", "r²SCAN+rVV10 single point, 2 runs (40 atoms, 36 k-points, spin-polarised): 10 to 11 s each on 16 vCPUs (AMD EPYC).", "r²SCAN+rVV10 relaxation, 4 runs (40 atoms): from 14 s (3×3×3 k-mesh, 8 steps) to 21 s (36 k-points, 13 steps) on 16 vCPUs (AMD EPYC), summing to 66 s.", "r²SCAN+rVV10 single point with band energies, 3 runs (40 atoms, 36 k-points): from 8 s (bands at 29 k-points) to 13 s (bands at 140 k-points) on 16 vCPUs (AMD EPYC), summing to 29 s.", "Together these used 33 vCPU-minutes."]}}